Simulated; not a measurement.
{"formula": "Mg3Pt2Zn", "space_group": "Cmmm", "property": "relaxed structure and formation energy", "method": {"name": "r²SCAN", "program": "our DFT code", "known_error": "On alloys and other crystals with few anions or none in our tests, it missed measured formation enthalpies by 0.05 eV per atom and volumes by 1.5% on average. Its competing phases and elements may have used any of our builds. Put on one zero, their energies agreed within 0.13 meV per atom in nine of ten, but about one magnetic run in fifty ended in another state."}, "notes": ["The values with spin–orbit coupling rest on a further run, with no atom moved. All the others leave it out. In our tests on six compounds, our DFT code and VASP differed by 0.01 eV per atom on average in the coupling's effect on the formation energy.", "The hull is built from a list of measured and predicted phases of these elements, in the same method. Most of those were relaxed by a learned potential and then loosely by DFT, which in a few left the potential's cell as it was.", "In our tests the cohesive energies of 22 transition metals missed by 0.4 eV per atom on average, and a compound carries its elements' errors in proportion.", "The states at the Fermi level are averaged over about 0.1 eV.", "A label such as Mg1 counts that element's sites, in the structure's order.", "The formation energy is relative to hcp Mg, fcc Pt and hcp Zn."], "values": {"formation_energy_eV_per_atom": -0.649, "energy_above_hull_meV_per_atom": 70, "cohesive_energy_eV_per_atom": 3.64, "band_gap_eV": 0.0, "states_at_fermi_level_per_eV_per_atom": 0.3, "unenhanced_sommerfeld_coefficient_mJ_per_K2_per_mol_of_atoms": 0.7, "density_g_per_cm3": 9.16, "volume_Å3_per_atom": 15.96, "magnetic_order": "none", "formation_energy_with_spin_orbit_eV_per_atom": -0.617, "band_gap_with_spin_orbit_eV": 0.0, "states_at_fermi_level_with_spin_orbit_per_eV_per_atom": 0.31, "dimensions_of_bonding": 3, "is_polar": false, "nearest_neighbours_Å": {"Mg–Pt": 2.7, "Mg–Zn": 2.75}, "neighbours": {"Mg1": "4 Pt at 2.70 Å, 4 Zn at 2.75 Å and 4 Mg at 3.12 Å", "Mg2": "6 Pt at 2.76 Å, 2 Zn at 2.83 Å and 4 Mg (2 at 2.93 and 2 at 3.12 Å)", "Pt": "8 Mg (2 at 2.70 and 6 at 2.76 Å), 2 Zn at 3.00 Å and 2 Pt at 3.17 Å", "Zn": "8 Mg (4 at 2.75 and 4 at 2.83 Å) and 4 Pt at 3.00 Å"}, "shortest_distances_of_other_pairs_Å": {"Zn–Zn": 3.42}, "lowest_mixture_of_other_formulas": [{"formula": "Mg3Pt2", "space_group": "C2/c", "share_of_atoms": 0.625, "formation_energy_eV_per_atom": -0.82, "structure_is_from": "our own calculations"}, {"formula": "Mg2PtZn3", "space_group": "R-3m", "share_of_atoms": 0.25, "formation_energy_eV_per_atom": -0.485, "structure_is_from": "Alexandria"}, {"formula": "MgPtZn", "space_group": "Imma", "share_of_atoms": 0.125, "formation_energy_eV_per_atom": -0.683, "structure_is_by_analogy": true}], "energy_above_that_mixture_meV_per_atom": 70}, "structure": {"cell": {"a": 4.304, "b": 12.999, "c": 3.424}, "sites": [["Mg", "2a", 0, 0, 0], ["Mg", "4i", 0, 0.3266, 0], ["Pt", "4j", 0, 0.1603, 0.5], ["Zn", "2c", 0.5, 0, 0.5]], "relaxed_in": "r²SCAN", "before_relaxation": {"source": "a calculated one from the Alexandria database", "space_group": "Cmmm", "cell": {"a": 4.423, "b": 13.304, "c": 3.346}, "sites": [["Mg", "2a", 0, 0, 0], ["Mg", "4i", 0, 0.3261, 0], ["Pt", "4j", 0, 0.1603, 0.5], ["Zn", "2c", 0.5, 0, 0.5]]}}, "notes_on_the_results": {"notes": ["DFT reaches this structure both by itself and after a learned potential has taken the relaxation's first steps. No distortion of lower symmetry was looked for, except any that an order of spins or orbitals brings, so the crystal may be unstable against one.", "Another structure of this formula, one from Alexandria in space group Pnma, lies 38 meV per atom below the crystal. That structure has a formation energy of −0.687 eV per atom and 16.8 Å³ per atom, and is listed with 24 atoms in its primitive cell. On its own mesh of k-points, that structure's gap is zero in r²SCAN.", "No lower state came from starting with parallel spins."]}, "run_times": {"relaxation_and_ground_state": ["The learned potential PET-MAD, first guess at the structure, which DFT may not use (6 atoms): 17 s on 4 vCPUs (AMD EPYC).", "Our DFT code, r²SCAN single point, 6 runs (6 atoms): from 7 s (336 k-points, light settings) to 17 s (96 k-points, spin-polarised) on 4 vCPUs (Intel Xeon), summing to 70 s.", "Our DFT code, r²SCAN relaxation, 2 runs (6 atoms): 22 s (168 k-points, 6 steps) and 53 s (378 k-points, 11 steps) on 4 vCPUs (Intel Xeon).", "Our DFT code, r²SCAN single point with band energies (6 atoms, 432 k-points, bands at 382 k-points): 5 s on 16 vCPUs (AMD EPYC).", "Our DFT code, r²SCAN single point with density of states (6 atoms, 256 k-points, 2,048-point k-mesh for the density of states): 13 s on 4 vCPUs (Intel Xeon).", "Our DFT code, r²SCAN+SOC single point with density of states (6 atoms, 256 k-points, 2,048-point k-mesh for the density of states): 17 s on 16 vCPUs (AMD EPYC).", "Together these used 18 vCPU-minutes."]}}